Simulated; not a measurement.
{"film": "amorphous Ga–Zn oxide (Ga:Zn = 5:1)", "defect": "one Cl in place of an O", "series": "Cl atoms in place of O in amorphous Ga–Zn oxide (Ga:Zn = 5:1), from site to site", "method": "Plane-wave PAW DFT in our DFT code, at the one k-point (¼, ¼, ¼) and at the film's own fixed lattice. r²SCAN found the structures, with the middle of a smooth cutoff at 330 eV in the searches and then at 540 eV. HSE06, DD-PBE0 and HISS are single points at those structures, at 510 eV. DD-PBE0 has 1/ε∞ = 0.309 of exact exchange, by the film's calculated ε∞, and HISS is a double range-separated hybrid. An even number of electrons was relaxed without spin, and then tested for a lower magnetic state in r²SCAN, but not in the hybrids. \"HSE06, relaxed\" is no single point, but has each structure converged again in HSE06. At each charge DFT relaxed starting structures about the site. Where a first round of those gave a form of the wanted sort, with an even number of electrons, a learned potential proposed more. The lowest form of that sort was taken, which needn't be the lowest in the cell. Where hops were searched, it then settled, step by step, into any lower minimum that it reaches with its charge kept, either over less than 0.2 eV or, if that minimum is no hop away, by a way no higher than its lowest hop. The film wasn't annealed about it. At +1 it's the ion Cl⁻ at the chosen O's site, or within 2.5 Å of it. At −1, r²SCAN searched for a form that traps two further electrons on metals, of which one lies within 4.2 Å of that site or of the ion. Where there is none, or the level (+1/−1) lies over the conduction edge, it's a shallow donor as far as this search shows, and any such trap is at most metastable. Its starts had the ion at or beside its site, so that form and level are for an ion that has had no time to diffuse away. Parting into a neutral vacancy and a distant ion is often lower, and is estimated apart, where both were calculated. That adds the vacancy's formation energy to that of the added ion that is its cell's lowest in r²SCAN, with no interaction or barrier. Charge 0 wasn't searched, since all three traps of one electron that we tested gave it to the band in a larger cell. A formation energy has the Fermi level at the same method's conduction edge, counts Cl from ½Cl₂ and O from ½O₂ at rest, and has Kumagai and Oba's correction for a charge's images. A level (q/q′) is the Fermi level at which those charges' lowest forms tie. Unless they say otherwise, levels are counted from the same method's conduction edge in the perfect cell, with its atoms at rest, so a positive one is in the band. The valence edge is that cell's highest filled level, and a level under it means that the holes would rather be in the band. Two charges' forms may lie at different places, and what is calculated from both then includes the energy of that move. The edges are from a 2×2×2 mesh through Γ. Electrons that spread over more than a quarter of the atoms are the band's, and give no value. Atoms' charges and spins, lengths and harmonic wavenumbers are r²SCAN's, the last with all but the defect's own atoms held. A free energy adds the ideal gases, those atoms' modes and an O₂'s spin states, less the chosen O's three modes for each O of the film that those atoms include or replace, and no other change in the film's vibrations or edges. To see whether the glass itself had relaxed, each of r²SCAN's forms was undone and relaxed, which can miss a gain. A form one hop away wasn't, and may include one. It's the end of a hop that was recorded, and others may end lower. In, Ga and Zn count as bonded to O, F or N within 2.65, 2.35 and 2.5 Å, and to Cl within 0.35 more. Two anions are bonded within 2.1 Å, or 2.3 with Cl. A metal's count of O leaves out an added O₂. Its bond to O is broken or made if it passes that length by 0.15 Å on both sides. Coordinates are in Å from the middle of the defect's anions, or from the O that has most of a lone hole, as are a form's distances to the chosen site and to other forms. The film's change leaves out any atom that is added or taken out, with its bonds.", "film's_making": "The film is modelled by 8 cubic, periodic and stoichiometric cells of 174 atoms, with no surface and no hydrogen of their own. A learned potential cooled each from a melt, at 10 K/ps from 1,900 to 700 K, at no pressure. r²SCAN relaxed the cells to zero pressure, though a cube keeps a shear stress of about 1 GPa, and aged them: it put a vacancy (neutral, and +2) or a proton at each O, or a hydride beside each metal atom, relaxed, undid that and relaxed again, and kept any form that was over 0.04 eV lower with no O–O or metal–metal bond. A wider search can still find lower ones. A sputtered or ALD film isn't made so, and its structure may differ.", "known_errors": "At 30 sites of ten such defects in three compositions, r²SCAN's search was repeated with up to twice the starts and other random shakes. Of their 55 forms, 51 kept their energy within 0.05 eV. The other four differed by 0.3 to 0.5 eV (20 to 35% of r²SCAN's mean gap), two each way, so a search can miss a lower form. The two that fell were among the five traps beside F or Cl, so the level (+1/−1) may well be too high, there by 0.15 eV. In cells four times as large, relaxed again in r²SCAN at the lower cutoff and with no new search, 55 formation energies moved by 0.13 eV, and 39 levels by 0.12 (root mean squares; both about 9% of that gap). Those of charged added O, of two holes and of two trapped electrons moved by up to 0.5. At the same structures, 16 r²SCAN levels differed in VASP by 0.04 eV, and 47 formation energies by 0.08 (root mean squares; 3 and 6% of that gap). At 15 sites this defect's formation energy at +1 was higher there, by 0.13 eV (9%) on average, for a reason that we haven't traced. From each method's conduction edge, 27 two-electron levels of added O, and of N, F or Cl in an O's place, lay on average 0.60 eV higher in r²SCAN than in the RPA with G₀W₀'s edge, and 0.42 higher in HSE06 (20 and 14% of G₀W₀'s gap). DD-PBE0's and HISS's differed from the RPA's by 2 and 4% of it (root mean squares).", "lab_check": "No energy or level of this defect in an amorphous film was compared with a measurement, so those and their trends with composition are unchecked. In crystals, the enthalpies of making ZnCl₂, GaCl₃ and InCl₃ from their metals' oxides and Cl₂, with O₂ given off, were compared with measured ones, at 298 K and with r²SCAN's harmonic modes. HSE06's were 0.06 eV off for each Cl (a root mean square; 25% of these small enthalpies), within our bar of 0.2 eV, r²SCAN's 28%, DD-PBE0's 24% and HISS's 9%. HSE06's changes between metals were off by 12% of the measured changes, within our bar of 50%. None has dispersion, which would lower these open crystals, so errors may cancel there. HSE06's gap of amorphous InGaZnO₄ is 21% under measured ones, and DD-PBE0's and HISS's are 8 to 9% over.", "cell": {"atoms": "Ga60 Zn12 O102", "side_Å": 12.86, "film's_density_g/cm³": 5.2}, "site": "cell 7, site 93 (Ga3), an O that was chosen at random, apart from its cell's others", "that_O_in_the_perfect_film": {"its_metals_(and_how_many_O_each_has)": "Ga at 1.85 Å (4 O), Ga at 1.85 Å (4 O), Ga at 1.89 Å (4 O)", "Bader_charge_e": -1.34, "electron's_potential_energy_over_the_mean_at_O_eV": -0.56, "atoms_within_3.5_Å_of_it_xyz": "O 0.00 0.00 0.00; Ga -0.51 -0.95 -1.51; Ga 1.57 -0.21 0.95; Ga -1.00 1.40 0.78; O 1.52 1.38 1.79; O 0.58 -2.42 -1.23; O -0.32 0.28 -2.88; O -2.27 -1.28 -1.34; O -2.65 1.28 0.15; O 1.53 -1.82 1.81; O -0.89 1.16 2.63; O -0.22 3.03 0.45; Ga 1.38 1.04 -2.62; O 3.18 -0.17 -0.01; O 1.88 2.21 -1.30; Zn 0.48 -3.16 0.63; Ga 1.66 2.97 0.62"}, "cell's_gap_eV": {"r²SCAN": 2.26, "HSE06": 3.5, "DD-PBE0": 4.81, "HISS": 4.45, "HSE06, relaxed": 3.53}, "calculated_static_permittivity_in_the_correction": 11.0, "charges": [{"charge": "+1", "starting_structures": "25, of which 1 went to another place or bonding", "it_is": "a chloride ion", "its_anions": [{"atom": "Cl", "its_metals_(and_how_many_O_each_has)": "Ga at 2.25 Å (3 O), Ga at 2.28 Å (3 O)", "Bader_charge_e": -0.63}], "from_the_chosen_site_Å": 0.55, "film's_change": {"furthest_move": "Ga by 1.11 Å", "move_over_0.5_Å": "1 Ga", "bonds_made": "1 Ga–O"}, "atoms_within_3.5_Å_xyz": "Cl 0.00 0.00 0.00; Ga 2.08 0.02 0.86; Ga -0.18 -0.91 -2.09; O -2.40 1.58 -0.17; O -1.96 -1.04 -1.86; Ga -1.28 2.45 0.91; O 1.87 1.62 1.60; O 0.94 -2.27 -1.62; O -0.66 1.65 2.43; O 2.00 -1.65 1.55; Zn 0.86 -2.91 0.30; O 0.06 0.50 -3.22; O 0.13 3.33 0.14; Ga -1.37 0.08 3.14; O -2.38 -1.07 2.26; Ga -3.30 0.19 -1.09", "its_own_atoms'_wavenumbers_cm⁻¹": [342, 269, 100], "formation_energy_eV": {"r²SCAN": 3.42, "HSE06": 3.84, "DD-PBE0": 4.4, "HISS": 4.41, "HSE06, relaxed": 3.86}, "of_which_the_images'_correction_in_r²SCAN_eV": 0.13, "to_add_for_a_free_energy_eV": {"against": "1 bar of Cl₂ and 0.2 bar of O₂", "100 °C": -0.05}}, {"charge": "−1", "starting_structures": "48, of which 15 shared their charge with a band, or had no bond to hold it", "it_is": "a chloride ion, with two electrons trapped near it", "its_anions": [{"atom": "Cl", "its_metals_(and_how_many_O_each_has)": "Ga at 2.34 Å (4 O), Ga at 2.63 Å (4 O)", "Bader_charge_e": -0.69}], "trapped_electrons": {"of_the_highest_filled_level": "Ga with 3 O has 20% (and gains 0.63 e), Ga with 3 O has 19% (and gains 0.57 e)", "closest_of_those_metals": "Ga–Ga at 2.47 Å, against 3.30 in the perfect film"}, "from_the_chosen_site_Å": 2.07, "film's_change": {"furthest_move": "O by 0.85 Å", "move_over_0.5_Å": "2 O and 2 Ga", "bonds_broken": "2 Ga–O", "bonds_made": "2 Ga–O"}, "atoms_within_3.5_Å_xyz": "Cl 0.00 0.00 0.00; Ga -0.54 0.79 2.14; Ga 0.36 2.59 -0.29; O -1.88 -0.52 1.97; Ga -1.21 -2.20 1.31; O 0.12 -2.83 0.25; Zn 1.70 -2.19 -0.68; O -0.83 -0.12 -2.79; O 0.24 2.45 1.58; Ga 1.02 0.10 -2.76; O -1.18 2.41 -1.20; Ga 2.69 0.64 -1.02; O 2.87 -0.79 0.22; Ga -2.18 1.02 -1.96; O 2.23 2.18 -0.13; O 0.61 -0.19 3.24; O -3.24 0.64 -0.33", "its_own_atoms'_wavenumbers_cm⁻¹": [273, 224, 169], "trapped_electrons'_Kohn–Sham_level_from_the_conduction_edge_eV": {"r²SCAN": -1.13, "HSE06": -1.9, "DD-PBE0": -3.06, "HISS": -2.56, "HSE06, relaxed": -1.89}, "formation_energy_eV": {"r²SCAN": 3.34, "HSE06": 3.17, "DD-PBE0": 2.65, "HISS": 3.03, "HSE06, relaxed": 3.14}, "of_which_the_images'_correction_in_r²SCAN_eV": 0.14, "to_add_for_a_free_energy_eV": {"against": "1 bar of Cl₂ and 0.2 bar of O₂", "100 °C": -0.05}}], "between_the_charges'_forms_in_r²SCAN_Å": {"+1 and −1": 1.5}, "levels_from_the_conduction_edge_eV": {"(+1/−1)": {"r²SCAN": -0.04, "HSE06": -0.33, "DD-PBE0": -0.87, "HISS": -0.69, "HSE06, relaxed": -0.36}}, "stablest_of_these_charges_at_the_conduction_edge,_before_any_hop": {"r²SCAN": "−1", "HSE06": "−1", "DD-PBE0": "−1", "HISS": "−1", "HSE06, relaxed": "−1"}, "those_methods_agree_on_it": true, "formation_energy_of_this_site's_bare_vacancy,_before_any_settling_elsewhere,_by_charge_eV": {"+2": {"r²SCAN": 3.87, "HSE06": 4.13, "DD-PBE0": 5.22, "HISS": 5.03, "HSE06, relaxed": 4.17}, "0": {"r²SCAN": 4.02, "HSE06": 3.79, "DD-PBE0": 3.87, "HISS": 4.13, "HSE06, relaxed": 3.79}}, "energy_of_filling_it_from_½Cl₂,_with_electrons_at_the_conduction_edge_eV": {"from charge 0 to +1": {"r²SCAN": -0.59, "HSE06": 0.05, "DD-PBE0": 0.52, "HISS": 0.28, "HSE06, relaxed": 0.07}, "from charge +2 to +1": {"r²SCAN": -0.44, "HSE06": -0.29, "DD-PBE0": -0.82, "HISS": -0.62, "HSE06, relaxed": -0.31}}, "if_it_parts_into_that_vacancy_and_a_distant_ion": {"added_ions_compared_in_this_cell": 1, "formation_energy_of_the_lowest_at_−1_eV": {"r²SCAN": -1.24, "HSE06": -1.16, "DD-PBE0": -1.83, "HISS": -1.8, "HSE06, relaxed": -1.18}, "its_sum_with_the_neutral_vacancy's_eV": {"r²SCAN": 2.77, "HSE06": 2.64, "DD-PBE0": 2.05, "HISS": 2.33, "HSE06, relaxed": 2.6}, "that_sum_over_the_searched_form_at_−1_eV": {"r²SCAN": -0.57, "HSE06": -0.54, "DD-PBE0": -0.6, "HISS": -0.7, "HSE06, relaxed": -0.54}, "level_(+1/−1)_with_that_sum,_from_the_conduction_edge_eV": {"r²SCAN": -0.33, "HSE06": -0.6, "DD-PBE0": -1.17, "HISS": -1.04, "HSE06, relaxed": -0.63}}, "repeats": [{"method": "r²SCAN in VASP 6.6.1, with its usual PAW potentials (In_d, Ga_d, Zn, O and Cl), at 600 eV and at the same k-point and structures. Where a filled level lies within 0.5 eV of the conduction edge, the lower of a singlet and a triplet is taken. A charged cell's PBEsol start warns of BRMIX, as it begins from neutral atoms. The gases, the alignment, the gap and the edge are VASP's own, the last two from a run at Γ alone.", "cell's_gap_eV": 2.22, "formation_energy_by_charge_eV": {"+1": 3.5, "−1": 3.39}, "level_(+1/−1)_from_the_conduction_edge_eV": -0.05}], "notes": ["At charge −1 the ion lies 2.1 Å from its site, so that form may be better seen as an added ion near a neutral vacancy.", "At charge +1, r²SCAN's search also reached a form that is 0.47 eV lower, but isn't counted, as it has another place or bonding."], "note_on_the_runs": "A run of rough relaxations has up to four, with the time of all and the steps of the longest.", "run_times": ["rough r²SCAN relaxations of a search, in our DFT code, 31 runs (174 atoms): 52 to 2,026 s each on 4 vCPUs (AMD EPYC, Intel Xeon).", "relaxations with a learned potential, and not DFT (174 atoms): 7 s on one shared H100.", "r²SCAN relaxation and single point, in our DFT code, 3 runs (174 atoms): 227 to 319 s each on 8 vCPUs (AMD EPYC, Intel Xeon).", "single points in HSE06, DD-PBE0, HISS, with the search for lower states, in our DFT code, 3 runs (174 atoms): 43 to 47 s each on one H100.", "HSE06 relaxation and single point, in our DFT code, 3 runs (174 atoms): 22 to 27 s each on one H100.", "r²SCAN force constants by finite differences, in our DFT code, 3 runs (174 atoms): 216 to 675 s each on 8 vCPUs (AMD EPYC, Intel Xeon).", "the molecule Cl₂ in each method, with its modes, in our DFT code (2 atoms): 144 s on 8 vCPUs (AMD EPYC).", "the molecule O₂ in each method, in our DFT code (2 atoms): 44 s on one H200.", "single points in r²SCAN, HSE06, DD-PBE0, HISS, with the search for lower states, in our DFT code (174 atoms): 127 s on one H100.", "single points in HSE06, with the search for lower states, in our DFT code (174 atoms): 41 s on one H100."]}